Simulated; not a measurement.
{"formula": "TiCo8", "space_group": "I4/mmm", "property": "magnetic ground state among collinear orders", "method": {"name": "r²SCAN", "program": "dft", "known_error": "On metals of V to Ni other than oxides and halides in our tests, it told rightly whether a magnet has a net moment or is an antiferromagnet in 82 of 96, made strong magnets' net moments 14% too large on average, and gave moments to 13 of 22 that have no magnetic order. Its competing phases and elements may have used any of our builds. Put on one zero, their energies agreed within 0.13 meV per atom in nine of ten, but about one magnetic run in fifty ended in another state."}, "notes": ["The moments are spins alone, and a site's is that within a sphere whose radius is about 0.4 of its atom's shortest bond.", "A label such as Co1 counts that element's sites, in the structure's order.", "Moments that are too large can reverse the polarisation's sign, as they do in iron.", "r²SCAN puts the magnetic metals Cr, Fe and Co too low in energy beside many of their compounds, so one that has been made can seem unstable, most of all where that element is among its competing phases.", "In our tests r²SCAN made most magnetic metals' net moments too large, a few by over half. A weak moment can be several times too large, and even a large one may not be real."], "caution": "Some of these results are doubtful; see the notes after them.", "values": {"magnetic_order": "ferrimagnetic", "kind_of_order_is_decided_in_this_method": true, "net_moment_μB_per_formula_unit": 12.46, "magnetisation_T": 1.43, "site_moments_μB": {"Ti": -0.73, "Co1": 1.8, "Co2": 1.79}, "spin_polarisation_at_fermi_level_percent": -69, "list_of_orders": [{"order": "the ground state's order (spins opposed in none of the Co2–Co2 pairs at 2.41 Å, none at 2.46 Å, none of the Co1–Co2 pairs at 2.47 Å and all of the Co1–Ti pairs at 2.56 Å)", "energy_meV_per_magnetic_atom": 0}, {"order": "spins opposed in all of the Co2–Co2 pairs at 2.41 Å, half at 2.46 Å and 1/4 of the Co1–Co2 pairs at 2.47 Å (no moment on Ti)", "energy_meV_per_magnetic_atom": 157}, {"order": "spins opposed in none of the Co2–Co2 pairs at 2.41 Å, none at 2.46 Å, half of the Co1–Co2 pairs at 2.47 Å and half of the Co1–Ti pairs at 2.56 Å (0.3 μB on Ti)", "energy_meV_per_magnetic_atom": 168}]}, "structure": {"cell": {"a": 7.553, "c": 3.551}, "sites": [["Ti", "2a", 0, 0, 0], ["Co", "8h", 0.3274, 0.3274, 0], ["Co", "8i", 0.3403, 0, 0]], "relaxed_in": "r²SCAN", "starting_structure": "a calculated one from the Alexandria database"}, "ground_state": {"method": "r²SCAN", "program": "dft", "energy_above_hull_meV_per_atom": 43}, "notes_on_the_results": {"notes": ["By their coarse meshes of k-points, the list's energies can be several meV off.", "The polarisation is averaged over about 0.1 eV, and is negative since it favours the minority spin.", "This is the lowest state found from 55 collinear starts. The list's distances and energies, per Co, are from rougher runs with fewer k-points, on the structure relaxed from parallel spins. Some spins of a parallel start turned over by themselves, so there is no relaxed parallel state to compare with. The list leaves out further states, from +195 up."]}}